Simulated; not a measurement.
{"formula": "SrAu4Cd2", "space_group": "I4/mmm", "property": "phonon-limited electrical resistivity", "method": {"name": "Harmonic phonons and their coupling to the electrons by linear response in PBEsol, with spin–orbit coupling, and then the Boltzmann equation, whose result our own script scales to the converged plasma energy", "program": "dft", "known_error": "In our tests on 16 heavy metals it gave 0.6 to 1.3 times the measured resistivities, and typically 0.85 times."}, "notes": ["The mesh of phonons stands for a supercell 11 Å wide. The electrons' smearing of 0.4 eV, with which the phonons were calculated, can hide a weak charge-density wave. For the sums over the Fermi surface, the phonons and their coupling were interpolated onto a much denser mesh.", "The resistivity that is given without an axis is the inverse of the conductivity's mean over directions, the mean free path is a mean too, and the plasma energy a root mean square.", "The mean free path isn't scaled to the converged plasma energy, and its convergence with the mesh for the Fermi surface wasn't checked. With an eighth of the points on the mesh for the Fermi surface, the resistivity comes out within 1%, and the wire's differs by under 1%. The full mesh's density of states is within 3% of the converged one. The phonons' own mesh wasn't refined.", "In our tests on 19 superconductors, which were without spin–orbit coupling, λ in PBEsol missed the value inferred from experiment by a factor of 1.4 on average.", "It's in PBEsol since we don't run r²SCAN's linear response with spin–orbit coupling."], "caution": "Some of these results are doubtful; see the notes after them.", "structure": {"cell": {"a": 7.252, "c": 5.608}, "sites": [["Sr", "2a", 0, 0, 0], ["Au", "8h", 0.3058, 0.3058, 0], ["Cd", "4d", 0, 0.5, 0.25]], "relaxed_in": "r²SCAN", "starting_structure": "a calculated one from the Materials Cloud three-dimensional crystals database, as copied in the data set Massive Atomic Diversity"}, "values": {"resistivity_300K_microohm_cm": 13, "resistivity_by_axis_300K_microohm_cm": {"a": 12, "c": 17}, "resistivity_rise_300K_percent_per_K": 0.34, "resistivity_77K_microohm_cm": 3.0, "resistivity_of_8nm_wire_along_best_of_three_axes_300K_microohm_cm": 30, "current_weighted_mean_free_path_300K_nm": 15, "drude_lifetime_300K_fs": 16, "electronic_thermal_conductivity_by_wiedemann_franz_300K_W_per_m_K": 55, "plasma_energy_eV": 4.8, "plasma_energy_by_axis_eV": {"a": 5.0, "c": 4.5}, "root_mean_square_fermi_speed_1e6_m_per_s": 0.85, "states_of_both_spins_at_fermi_level_per_eV_per_atom": 0.25, "electron_phonon_coupling_lambda": 0.25, "transport_electron_phonon_coupling": 0.25, "phonon_energy_below_which_half_of_the_transport_coupling_lies_meV": 7.4, "phonon_energy_below_which_half_of_the_resistivity_at_77K_lies_meV": 7.1}, "ground_state": {"method": "r²SCAN", "program": "dft", "energy_above_hull_meV_per_atom": 0, "magnetic_order": "none"}, "notes_on_the_results": {"notes": ["The values aren't for the structure given, but for the one to which it relaxes again in PBEsol without spin–orbit coupling, where its volume is 3.2% smaller.", "In μΩ cm, the resistivity is 1207 times the transport coupling, λ_tr, over the square of the plasma energy in eV, times 0.99 for how fully 300 K excites the phonons, and times 1.05 for the rest: the current favours the states that scatter least, and the bands change within kT of the Fermi level. The rise with temperature and the value at 77 K are by Ziman's formula, which at 77 K lay 10 to 80% above the full Boltzmann equation in our tests.", "The wire is a square one along a, the best of three directions at right angles, whose walls scatter every electron diffusely. Wires in other directions may differ: in our two tests on cubic metals, they gave up to 7% more in NiAl, and about twice as much in ReO₃."]}, "run_times": {"this_property": ["PBEsol single point, 2 runs (7 atoms): 6 s (4×4×4 k-mesh) and 12 s (9×9×9 k-mesh) on 4 vCPUs (AMD EPYC).", "PBEsol relaxation (7 atoms, 256 k-points, 5 steps): 14 s on 4 vCPUs (AMD EPYC).", "PBEsol+SOC DFPT electron–phonon coupling with its ground state, Boltzmann resistivity and Eliashberg equations (7 atoms, 6×6×6 k-mesh, 2×2×2 q-mesh, 16×16×16 fine k- and q-mesh): 28 min on 60 vCPUs (Intel Xeon).", "Together these used 28 vCPU-hours."]}}